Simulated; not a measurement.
{"material": "amorphous Ta₀.₇Hf₀.₃O₂.₃₅ on monolayer MoS₂", "family": "amorphous insulators on monolayer channels", "design": {"channel": "MoS2", "host": "Ta", "guest": "Hf", "share": 0.3, "nitrogen": 0}, "what": "one cell of amorphous Ta₀.₇Hf₀.₃O₂.₃₅", "formula": "Hf9Ta20O68", "method": "Quenched from the melt with the learned potential PET-MAD, which also gave the vibrations, and relaxed with its cell in r²SCAN (our DFT code). The gap with vibrations is from one snapshot, so its difference from the gap at rest is noisy. A gap is at Γ. It passes over one filled level for every 20 anions, and up to as many empty ones that are spread over fewer than ten atoms. The optical permittivity is from r²SCAN in VASP.", "check_against_measurements": {"summary": "This method failed its check, against 20 barriers for holes by photoemission on MoS₂ and WS₂ of one or more layers. A change of insulator was 1.31 eV off (root mean square), where 0.5 was allowed and predicting no change gives 1.28. The values were 1.0 eV off, and the worst, one each of TiO₂ and ZnO, 2.5 eV. Three changes of channel on silica were 0.95 eV off, against 0.57. Six conduction edges by internal photoemission were from 0.4 eV too low to 1.4 eV too high. These figures are from before hydrogen was tethered to the anions in the melt. The channel's gap, which the barrier for electrons subtracts, is unchecked, as are the density, the permittivity and the bonds.", "properties": {}}, "caveats": ["By our own rule, a cell is partly crystallised if its cations' strongest Bragg peak is over half a perfect crystal's. Glassy ones have 0.15 to 0.4 of it, and some lie between.", "The hybrid's gaps of these glasses can miss those of real films by about 2 eV either way. Silica's is 9.9 eV against a measured 8.9 (Afanas'ev and Stesmans, 2000)."], "quench_ps": 13.8, "partly_crystallised": false, "density_g_cm3": 6.95, "optical_permittivity_zz": 3.676, "gap_ev": {"r2scan": 3.994, "hse06": 5.052, "dielectric_dependent_pbe0": 6.025, "dielectric_dependent_pbe0_with_vibrations": 5.959}, "cations": {"Hf": {"anions_around": 5.556, "median_bond_angstrom": 2.058}, "Ta": {"anions_around": 5.45, "median_bond_angstrom": 1.94}}, "largest_force_left_ev_angstrom": 0.052, "structure_from_learned_potential": {"lattice_angstrom": [[11.463, 0.0, 0.0], [0.0, 11.463, 0.0], [0.0, 0.0, 11.463]], "sites_fractional": [["O", 0.7196, 0.6805, 0.6453], ["O", 0.1119, 0.2219, 0.1535], ["O", 0.4503, 0.2325, 0.7755], ["O", 0.4839, 0.9172, 0.8945], ["Hf", 0.158, 0.5675, 0.3171], ["O", 0.7551, 0.0039, 0.9866], ["O", 0.2505, 0.5001, 0.1813], ["Hf", 0.9878, 0.325, 0.2511], ["Ta", 0.8935, 0.2662, 0.7395], ["O", 0.7994, 0.35, 0.2931], ["O", 0.4522, 0.4715, 0.377], ["Hf", 0.2731, 0.4595, 0.0185], ["O", 0.9588, 0.3323, 0.437], ["O", 0.6341, 0.4437, 0.0489], ["O", 0.6809, 0.0897, 0.3538], ["Hf", 0.9794, 0.6111, 0.9588], ["O", 0.5797, 0.2809, 0.2523], ["O", 0.6031, 0.5985, 0.8749], ["Ta", 0.7482, 0.1945, 0.2487], ["O", 0.5091, 0.5925, 0.1901], ["O", 0.4481, 0.0176, 0.4312], ["O", 0.2344, 0.8954, 0.4513], ["Ta", 0.5691, 0.956, 0.3439], ["O", 0.2315, 0.3417, 0.6561], ["Ta", 0.2473, 0.0228, 0.0078], ["Ta", 0.387, 0.3496, 0.6842], ["O", 0.1767, 0.0237, 0.6444], ["O", 0.1799, 0.0074, 0.2523], ["Hf", 0.77, 0.3534, 0.9913], ["O", 0.0967, 0.0657, 0.9929], ["O", 0.9384, 0.9211, 0.7346], ["O", 0.187, 0.3113, 0.9645], ["O", 0.9256, 0.3004, 0.0708], ["Hf", 0.0051, 0.0386, 0.6213], ["Ta", 0.6005, 0.602, 0.0547], ["Ta", 0.847, 0.7659, 0.7141], ["O", 0.7462, 0.847, 0.8113], ["O", 0.2748, 0.8553, 0.0158], ["Ta", 0.0855, 0.896, 0.3412], ["O", 0.9014, 0.1548, 0.2525], ["O", 0.3821, 0.2323, 0.2849], ["Ta", 0.0443, 0.2335, 0.9732], ["Ta", 0.8371, 0.7959, 0.1854], ["Ta", 0.4653, 0.6529, 0.3368], ["Ta", 0.4787, 0.0691, 0.7997], ["O", 0.7313, 0.6718, 0.1071], ["O", 0.9426, 0.7392, 0.0669], ["O", 0.4797, 0.4918, 0.6555], ["O", 0.7557, 0.2899, 0.8341], ["O", 0.6468, 0.3395, 0.4671], ["O", 0.4165, 0.336, 0.0596], ["O", 0.5832, 0.6538, 0.4506], ["O", 0.7044, 0.8967, 0.1867], ["O", 0.4897, 0.814, 0.298], ["O", 0.8415, 0.1175, 0.67], ["Ta", 0.2257, 0.1695, 0.2664], ["Hf", 0.1257, 0.3213, 0.5115], ["O", 0.8771, 0.7927, 0.5508], ["O", 0.5168, 0.1152, 0.9817], ["Ta", 0.2978, 0.0166, 0.5318], ["O", 0.4055, 0.6108, 0.9803], ["O", 0.9971, 0.3415, 0.846], ["O", 0.5367, 0.7823, 0.0456], ["O", 0.8378, 0.3775, 0.6278], ["O", 0.2291, 0.1471, 0.4482], ["O", 0.5291, 0.0364, 0.1886], ["O", 0.1503, 0.3035, 0.3358], ["O", 0.0295, 0.2196, 0.629], ["O", 0.9459, 0.6687, 0.7986], ["O", 0.1423, 0.5597, 0.9652], ["O", 0.9554, 0.9031, 0.2382], ["O", 0.0961, 0.7356, 0.3265], ["O", 0.0166, 0.4913, 0.2404], ["O", 0.8033, 0.5535, 0.4602], ["O", 0.0092, 0.9763, 0.4624], ["O", 0.3649, 0.4483, 0.837], ["Ta", 0.7398, 0.7188, 0.4803], ["Ta", 0.4967, 0.3252, 0.3946], ["O", 0.3946, 0.7233, 0.7861], ["O", 0.322, 0.1239, 0.1151], ["O", 0.6928, 0.2111, 0.092], ["Ta", 0.4039, 0.7798, 0.9466], ["O", 0.4123, 0.0117, 0.6619], ["Ta", 0.4648, 0.5741, 0.7973], ["Ta", 0.8037, 0.3979, 0.4679], ["O", 0.8185, 0.7219, 0.3248], ["Hf", 0.8013, 0.0158, 0.8215], ["O", 0.6663, 0.8679, 0.4467], ["O", 0.3108, 0.6551, 0.3703], ["O", 0.3064, 0.0627, 0.8705], ["O", 0.6349, 0.0586, 0.7723], ["Hf", 0.6053, 0.9591, 0.0453], ["O", 0.8549, 0.4999, 0.9725], ["O", 0.9386, 0.1384, 0.8667], ["O", 0.4237, 0.2769, 0.5372], ["Ta", 0.4864, 0.2099, 0.1217], ["O", 0.1472, 0.4854, 0.4698]]}, "structure_after_r2scan": {"lattice_angstrom": [[11.438, -0.103, -0.044], [-0.103, 11.468, -0.118], [-0.044, -0.118, 11.501]], "sites_fractional": [["O", 0.7271, 0.6813, 0.6381], ["O", 0.1098, 0.2167, 0.1551], ["O", 0.4489, 0.2281, 0.7768], ["O", 0.4829, 0.9131, 0.8947], ["Hf", 0.1599, 0.5676, 0.3203], ["O", 0.7521, 0.9953, 0.9858], ["O", 0.2517, 0.5006, 0.1835], ["Hf", 0.9883, 0.3212, 0.2527], ["Ta", 0.89, 0.2663, 0.7394], ["O", 0.7997, 0.3483, 0.2937], ["O", 0.451, 0.4711, 0.3787], ["Hf", 0.2738, 0.4618, 0.0209], ["O", 0.9586, 0.331, 0.4371], ["O", 0.6359, 0.4492, 0.0421], ["O", 0.6822, 0.0958, 0.3624], ["Hf", 0.9839, 0.6149, 0.9573], ["O", 0.58, 0.2829, 0.2546], ["O", 0.5979, 0.6051, 0.8717], ["Ta", 0.7438, 0.1934, 0.248], ["O", 0.5102, 0.5911, 0.1896], ["O", 0.4521, 0.0155, 0.4349], ["O", 0.2348, 0.8937, 0.4507], ["Ta", 0.5737, 0.9575, 0.347], ["O", 0.2317, 0.3382, 0.6553], ["Ta", 0.2399, 0.0203, 0.0096], ["Ta", 0.3869, 0.3443, 0.6852], ["O", 0.1761, 0.0277, 0.6417], ["O", 0.1808, 0.0023, 0.2467], ["Hf", 0.7713, 0.3563, 0.9913], ["O", 0.091, 0.0652, 0.9862], ["O", 0.9421, 0.9237, 0.7339], ["O", 0.1858, 0.3126, 0.9701], ["O", 0.9258, 0.3018, 0.0729], ["Hf", 0.0044, 0.0405, 0.6185], ["Ta", 0.5945, 0.6046, 0.0504], ["Ta", 0.8558, 0.7659, 0.7106], ["O", 0.7498, 0.8426, 0.8048], ["O", 0.2675, 0.8534, 0.0141], ["Ta", 0.087, 0.8948, 0.3395], ["O", 0.8964, 0.153, 0.2486], ["O", 0.3819, 0.233, 0.2848], ["Ta", 0.042, 0.2331, 0.9755], ["Ta", 0.8354, 0.7992, 0.1807], ["Ta", 0.4678, 0.6521, 0.3367], ["Ta", 0.476, 0.0665, 0.8037], ["O", 0.7275, 0.6817, 0.0941], ["O", 0.9444, 0.7434, 0.0646], ["O", 0.4745, 0.4895, 0.6558], ["O", 0.7535, 0.2999, 0.8314], ["O", 0.6477, 0.347, 0.4689], ["O", 0.4178, 0.3365, 0.0623], ["O", 0.5891, 0.6533, 0.4469], ["O", 0.7043, 0.9015, 0.1903], ["O", 0.4936, 0.8131, 0.3001], ["O", 0.839, 0.115, 0.6724], ["Ta", 0.2258, 0.1665, 0.2675], ["Hf", 0.124, 0.3244, 0.5116], ["O", 0.8871, 0.7921, 0.5468], ["O", 0.5136, 0.1116, 0.9849], ["Ta", 0.2991, 0.0162, 0.532], ["O", 0.4061, 0.6097, 0.9808], ["O", 0.9991, 0.3381, 0.8464], ["O", 0.5284, 0.785, 0.0503], ["O", 0.8408, 0.378, 0.6272], ["O", 0.2323, 0.1414, 0.4437], ["O", 0.5333, 0.0405, 0.1936], ["O", 0.1511, 0.2999, 0.3391], ["O", 0.026, 0.2199, 0.6271], ["O", 0.9515, 0.6694, 0.7971], ["O", 0.1466, 0.5633, 0.9673], ["O", 0.9564, 0.9044, 0.238], ["O", 0.0969, 0.7343, 0.3235], ["O", 0.0196, 0.4868, 0.2436], ["O", 0.8144, 0.5564, 0.458], ["O", 0.0116, 0.9786, 0.4592], ["O", 0.3644, 0.4434, 0.8377], ["Ta", 0.7466, 0.7209, 0.4752], ["Ta", 0.4974, 0.3265, 0.3964], ["O", 0.3821, 0.7196, 0.7886], ["O", 0.3209, 0.1218, 0.1161], ["O", 0.69, 0.2155, 0.0902], ["Ta", 0.3975, 0.7807, 0.9468], ["O", 0.4107, 0.0063, 0.6649], ["Ta", 0.4578, 0.5745, 0.7969], ["Ta", 0.8068, 0.4011, 0.4682], ["O", 0.8165, 0.7208, 0.3157], ["Hf", 0.7989, 0.012, 0.8217], ["O", 0.6733, 0.8698, 0.4464], ["O", 0.3141, 0.6552, 0.3747], ["O", 0.305, 0.0573, 0.8753], ["O", 0.6329, 0.0582, 0.7776], ["Hf", 0.6021, 0.9586, 0.0491], ["O", 0.8626, 0.5005, 0.9761], ["O", 0.9271, 0.1417, 0.8715], ["O", 0.4251, 0.2736, 0.537], ["Ta", 0.4849, 0.2109, 0.123], ["O", 0.1469, 0.4869, 0.4725]]}, "run_times": ["r²SCAN and HSE06 on the channel in our DFT code, 2 runs (3 to 12 atoms): 8 to 30 s each on 16 vCPUs (AMD EPYC, Intel Xeon).", "melt, quench and vibrations of the glass with PET-MAD, 6 runs (97 atoms): 1,628 to 2,008 s each on 4 vCPUs (AMD EPYC).", "r²SCAN relaxation of the glass in our DFT code, 6 runs (97 atoms): 129 to 604 s each on 16 vCPUs (AMD EPYC, Intel Xeon).", "levels of the glass in our DFT code, once with HSE06 and twice with dielectric-dependent PBE0, 6 runs (97 atoms): 219 to 440 s each on 16 vCPUs (AMD EPYC, Intel Xeon).", "melt and quench of the film with PET-MAD, 16 runs (126 atoms): 765 to 1,824 s each on 4 vCPUs (AMD EPYC, Intel Xeon).", "relaxation of the sheet on the film with PET-MAD and D3, 16 runs (162 atoms): 427 to 564 s each on 4 vCPUs (AMD EPYC).", "r²SCAN+rVV10 relaxation of the stack in our DFT code, 16 runs (162 atoms): 81 to 314 s each on 16 vCPUs (AMD EPYC, Intel Xeon)."]}